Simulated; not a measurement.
{"formula": "GdRuO4", "space_group": "P-1", "property": "infrared spectrum", "method": {"name": "r²SCAN, from the harmonic vibrations at Γ and the Born charges, with those charges from Berry phases, and with the electronic permittivity in HSE06", "program": "dft", "known_error": "In our tests of r²SCAN on 200 measured infrared and Raman lines of 41 crystals, half of the frequencies were within 1.6% and nine in ten within 7%, soft ones worst, but no intensity was compared with a measurement; none of those tests was on a magnet."}, "notes": ["In our tests HSE06's electronic permittivity was 5% below the measured one in MnO, and 7 to 25% below PBEsol+U's in four oxides.", "By symmetry, the optical modes are 36Ag, seen in Raman spectra alone; and 33Au, seen in infrared spectra alone.", "Only a few kinds of bond are examined in naming a mode's motion, so it may also stretch others.", "The magnetic order has less symmetry than the atoms, and the modes are averaged over its domains, so any splitting that it causes is left out.", "The lines are at their harmonic, transverse frequencies. Stability away from Γ wasn't calculated. Intensities are areas, averaged over directions and for a mole of the formula as it's written. A relative one has the largest as 100, and is null where symmetry forbids the line. Only the main shares of the kinetic energy are given.", "The remaining notes are on the crystal's structure and ground state.", "r²SCAN can choose the wrong magnetic order, or give one to a crystal that really has none."], "caution": "The crystal's structure or ground state is in some doubt; see the notes after the results.", "structure": {"cell": {"a": 5.374, "b": 7.442, "c": 7.483, "alpha": 79.84, "beta": 87.45, "gamma": 89.53}, "sites": [["Gd", "2i", 0.2023, 0.4014, 0.3244], ["Gd", "2i", 0.2665, 0.8954, 0.3617], ["Ru", "2i", 0.2398, 0.2979, 0.834], ["Ru", "2i", 0.2814, 0.8019, 0.836], ["O", "2i", 0.0232, 0.8759, 0.67], ["O", "2i", 0.0425, 0.3269, 0.6136], ["O", "2i", 0.0871, 0.799, 0.0557], ["O", "2i", 0.1577, 0.5535, 0.8343], ["O", "2i", 0.3694, 0.0532, 0.8273], ["O", "2i", 0.3998, 0.2929, 0.0608], ["O", "2i", 0.4733, 0.629, 0.3095], ["O", "2i", 0.4988, 0.1771, 0.3889]], "relaxed_in": "r²SCAN", "starting_structure": "a guess, made by putting other elements into another crystal's structure, and relaxing or resizing it with learned potentials"}, "values": {"infrared_active_lines": 33, "strongest_line_cm-1": 414, "its_intensity_km_per_mol": 1229, "total_intensity_km_per_mol": 10821, "highest_polar_longitudinal_frequency_cm-1": 777, "lines": [{"frequency_cm-1": 71, "symmetry": "Ag", "relative_intensity": null, "raman_active": true, "kinetic_energy": "Gd 81%"}, {"frequency_cm-1": 85, "symmetry": "Au", "relative_intensity": 0, "raman_active": false, "kinetic_energy": "Gd 89%"}, {"frequency_cm-1": 94, "symmetry": "Ag", "relative_intensity": null, "raman_active": true, "kinetic_energy": "Gd 71%, Ru 21%"}, {"frequency_cm-1": 99, "symmetry": "Ag", "relative_intensity": null, "raman_active": true, "kinetic_energy": "Gd 72%, O 18%"}, {"frequency_cm-1": 109, "symmetry": "Ag", "relative_intensity": null, "raman_active": true, "kinetic_energy": "Gd 75%"}, {"frequency_cm-1": 111, "symmetry": "Au", "relative_intensity": 8, "raman_active": false, "kinetic_energy": "Gd 42%, Ru 30%, O 28%"}, {"frequency_cm-1": 121, "symmetry": "Ag", "relative_intensity": null, "raman_active": true, "kinetic_energy": "Gd 86%"}, {"frequency_cm-1": 128, "symmetry": "Au", "relative_intensity": 5, "raman_active": false, "kinetic_energy": "Gd 93%"}, {"frequency_cm-1": 130, "symmetry": "Ag", "relative_intensity": null, "raman_active": true, "kinetic_energy": "Gd 73%, Ru 18%"}, {"frequency_cm-1": 137, "symmetry": "Au", "relative_intensity": 11, "raman_active": false, "kinetic_energy": "Gd 48%, Ru 32%, O 19%"}, {"frequency_cm-1": 141, "symmetry": "Ag", "relative_intensity": null, "raman_active": true, "kinetic_energy": "Ru 62%, Gd 27%"}, {"frequency_cm-1": 151, "symmetry": "Au", "relative_intensity": 18, "raman_active": false, "kinetic_energy": "Gd 44%, O 43%"}, {"frequency_cm-1": 162, "symmetry": "Ag", "relative_intensity": null, "raman_active": true, "kinetic_energy": "O 50%, Gd 29%, Ru 21%"}, {"frequency_cm-1": 166, "symmetry": "Ag", "relative_intensity": null, "raman_active": true, "kinetic_energy": "Ru 48%, O 31%, Gd 21%"}, {"frequency_cm-1": 170, "symmetry": "Au", "relative_intensity": 2, "raman_active": false, "kinetic_energy": "O 61%, Gd 28%"}, {"frequency_cm-1": 172, "symmetry": "Ag", "relative_intensity": null, "raman_active": true, "kinetic_energy": "O 48%, Ru 42%"}, {"frequency_cm-1": 179, "symmetry": "Au", "relative_intensity": 4, "raman_active": false, "kinetic_energy": "Gd 59%, O 24%, Ru 17%"}, {"frequency_cm-1": 189, "symmetry": "Ag", "relative_intensity": null, "raman_active": true, "kinetic_energy": "O 52%, Ru 43%"}, {"frequency_cm-1": 211, "symmetry": "Au", "relative_intensity": 33, "raman_active": false, "kinetic_energy": "O 49%, Ru 44%"}, {"frequency_cm-1": 229, "symmetry": "Au", "relative_intensity": 0, "raman_active": false, "kinetic_energy": "O 57%, Ru 33%"}, {"frequency_cm-1": 230, "symmetry": "Ag", "relative_intensity": null, "raman_active": true, "kinetic_energy": "O 81%"}, {"frequency_cm-1": 238, "symmetry": "Au", "relative_intensity": 15, "raman_active": false, "kinetic_energy": "O 73%, Ru 24%"}, {"frequency_cm-1": 245, "symmetry": "Ag", "relative_intensity": null, "raman_active": true, "kinetic_energy": "Ru 49%, O 46%"}, {"frequency_cm-1": 248, "symmetry": "Au", "relative_intensity": 15, "raman_active": false, "kinetic_energy": "O 76%, Ru 23%"}, {"frequency_cm-1": 259, "symmetry": "Au", "relative_intensity": 64, "raman_active": false, "kinetic_energy": "O 78%, Ru 20%"}, {"frequency_cm-1": 272, "symmetry": "Ag", "relative_intensity": null, "raman_active": true, "kinetic_energy": "O 69%, Ru 28%"}, {"frequency_cm-1": 273, "symmetry": "Au", "relative_intensity": 62, "raman_active": false, "kinetic_energy": "O 70%, Ru 26%"}, {"frequency_cm-1": 275, "symmetry": "Ag", "relative_intensity": null, "raman_active": true, "kinetic_energy": "O 48%, Ru 33%, Gd 19%"}, {"frequency_cm-1": 294, "symmetry": "Ag", "relative_intensity": null, "raman_active": true, "kinetic_energy": "O 71%, Ru 25%"}, {"frequency_cm-1": 302, "symmetry": "Au", "relative_intensity": 29, "raman_active": false, "kinetic_energy": "O 75%, Ru 20%"}, {"frequency_cm-1": 311, "symmetry": "Au", "relative_intensity": 7, "raman_active": false, "kinetic_energy": "O 81%, Ru 18%"}, {"frequency_cm-1": 320, "symmetry": "Ag", "relative_intensity": null, "raman_active": true, "kinetic_energy": "O 87%"}, {"frequency_cm-1": 321, "symmetry": "Au", "relative_intensity": 4, "raman_active": false, "kinetic_energy": "O 74%, Ru 25%"}, {"frequency_cm-1": 324, "symmetry": "Au", "relative_intensity": 13, "raman_active": false, "kinetic_energy": "Ru 60%, O 36%"}, {"frequency_cm-1": 325, "symmetry": "Ag", "relative_intensity": null, "raman_active": true, "kinetic_energy": "O 93%"}, {"frequency_cm-1": 329, "symmetry": "Au", "relative_intensity": 11, "raman_active": false, "kinetic_energy": "O 74%, Ru 24%"}, {"frequency_cm-1": 345, "symmetry": "Ag", "relative_intensity": null, "raman_active": true, "kinetic_energy": "O 95%"}, {"frequency_cm-1": 354, "symmetry": "Au", "relative_intensity": 67, "raman_active": false, "kinetic_energy": "O 78%, Ru 20%"}, {"frequency_cm-1": 361, "symmetry": "Ag", "relative_intensity": null, "raman_active": true, "kinetic_energy": "O 94%"}, {"frequency_cm-1": 372, "symmetry": "Ag", "relative_intensity": null, "raman_active": true, "kinetic_energy": "O 84%"}, {"frequency_cm-1": 385, "symmetry": "Au", "relative_intensity": 74, "raman_active": false, "kinetic_energy": "O 88%"}, {"frequency_cm-1": 388, "symmetry": "Ag", "relative_intensity": null, "raman_active": true, "kinetic_energy": "O 74%, Ru 25%"}, {"frequency_cm-1": 403, "symmetry": "Ag", "relative_intensity": null, "raman_active": true, "kinetic_energy": "O 75%, Ru 24%"}, {"frequency_cm-1": 405, "symmetry": "Au", "relative_intensity": 58, "raman_active": false, "kinetic_energy": "O 93%"}, {"frequency_cm-1": 414, "symmetry": "Au", "relative_intensity": 100, "raman_active": false, "kinetic_energy": "O 89%"}, {"frequency_cm-1": 420, "symmetry": "Ag", "relative_intensity": null, "raman_active": true, "kinetic_energy": "O 96%"}, {"frequency_cm-1": 424, "symmetry": "Au", "relative_intensity": 4, "raman_active": false, "kinetic_energy": "O 97%"}, {"frequency_cm-1": 425, "symmetry": "Ag", "relative_intensity": null, "raman_active": true, "kinetic_energy": "O 93%"}, {"frequency_cm-1": 443, "symmetry": "Ag", "relative_intensity": null, "raman_active": true, "kinetic_energy": "O 92%"}, {"frequency_cm-1": 454, "symmetry": "Au", "relative_intensity": 4, "raman_active": false, "kinetic_energy": "O 96%"}, {"frequency_cm-1": 455, "symmetry": "Ag", "relative_intensity": null, "raman_active": true, "kinetic_energy": "O 90%"}, {"frequency_cm-1": 475, "symmetry": "Au", "relative_intensity": 67, "raman_active": false, "kinetic_energy": "O 96%"}, {"frequency_cm-1": 487, "symmetry": "Ag", "relative_intensity": null, "raman_active": true, "kinetic_energy": "O 90%", "motion": "stretches Ru–O"}, {"frequency_cm-1": 495, "symmetry": "Au", "relative_intensity": 25, "raman_active": false, "kinetic_energy": "O 90%", "motion": "stretches Ru–O"}, {"frequency_cm-1": 523, "symmetry": "Ag", "relative_intensity": null, "raman_active": true, "kinetic_energy": "O 97%", "motion": "stretches Ru–O"}, {"frequency_cm-1": 543, "symmetry": "Ag", "relative_intensity": null, "raman_active": true, "kinetic_energy": "O 94%"}, {"frequency_cm-1": 556, "symmetry": "Au", "relative_intensity": 35, "raman_active": false, "kinetic_energy": "O 98%", "motion": "stretches Ru–O"}, {"frequency_cm-1": 559, "symmetry": "Ag", "relative_intensity": null, "raman_active": true, "kinetic_energy": "O 98%", "motion": "stretches Ru–O"}, {"frequency_cm-1": 565, "symmetry": "Au", "relative_intensity": 54, "raman_active": false, "kinetic_energy": "O 97%", "motion": "stretches Ru–O"}, {"frequency_cm-1": 586, "symmetry": "Au", "relative_intensity": 57, "raman_active": false, "kinetic_energy": "O 98%", "motion": "stretches Ru–O"}, {"frequency_cm-1": 605, "symmetry": "Ag", "relative_intensity": null, "raman_active": true, "kinetic_energy": "O 98%", "motion": "stretches Ru–O"}, {"frequency_cm-1": 611, "symmetry": "Ag", "relative_intensity": null, "raman_active": true, "kinetic_energy": "O 95%", "motion": "stretches Ru–O"}, {"frequency_cm-1": 617, "symmetry": "Au", "relative_intensity": 7, "raman_active": false, "kinetic_energy": "O 96%", "motion": "stretches Ru–O"}, {"frequency_cm-1": 635, "symmetry": "Ag", "relative_intensity": null, "raman_active": true, "kinetic_energy": "O 98%", "motion": "stretches Ru–O"}, {"frequency_cm-1": 659, "symmetry": "Au", "relative_intensity": 20, "raman_active": false, "kinetic_energy": "O 95%", "motion": "stretches Ru–O"}, {"frequency_cm-1": 709, "symmetry": "Au", "relative_intensity": 1, "raman_active": false, "kinetic_energy": "O 99%", "motion": "stretches Ru–O"}, {"frequency_cm-1": 711, "symmetry": "Ag", "relative_intensity": null, "raman_active": true, "kinetic_energy": "O 93%", "motion": "stretches Ru–O"}, {"frequency_cm-1": 754, "symmetry": "Au", "relative_intensity": 6, "raman_active": false, "kinetic_energy": "O 98%", "motion": "stretches Ru–O"}, {"frequency_cm-1": 756, "symmetry": "Ag", "relative_intensity": null, "raman_active": true, "kinetic_energy": "O 99%", "motion": "stretches Ru–O"}]}, "ground_state": {"method": "r²SCAN", "program": "dft", "energy_above_hull_meV_per_atom": 0, "magnetic_order": "ferrimagnetic"}, "notes_on_the_results": {"notes": ["The Born charges, as means over directions and each element's atoms, are 4.53 for Gd, 7.39 for Ru and −2.98 for O. A line's dipole needn't follow from the mean Born charges, since their principal values run from 5.61 to 9.24 for Ru and from −6.82 to −0.70 for O.", "The remaining notes are on the crystal's structure and ground state.", "The crystal's relaxation began in space group P2_1/c with 24 atoms in the primitive cell, and didn't keep that symmetry.", "Without a U, the gap in r²SCAN of a compound with moments on an open d shell can be several times too narrow.", "The ground state leaves out spin–orbit coupling, which is strong on Ru, and can change or remove the moments, and with them the order and any gap."]}, "run_times": {"this_property": ["r²SCAN finite-difference Γ-point phonons with their ground state (24 atoms, 90 k-points, spin-polarised): 2.0 h on 16 vCPUs (Intel Xeon).", "r²SCAN single point with Berry-phase polarisation, 145 runs (24 atoms, 175 k-points, spin-polarised): 43 s to 4.7 min each on 16 vCPUs, summing to 4.2 h.", "HSE06 single point (24 atoms, 36 k-points, spin-polarised): 4.0 min on 16 vCPUs (Intel Xeon).", "HSE06 DFPT permittivity and Born charges with their ground state (24 atoms, 36 k-points, further k-points of its own for the field's response, spin-polarised): 19 min on 32 vCPUs (AMD EPYC).", "Together these used 110 vCPU-hours."]}}